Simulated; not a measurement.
{"formula": "Ca8IrIn2", "space_group": "C2/m", "property": "relaxed structure and formation energy", "method": {"name": "r²SCAN", "program": "dft", "known_error": "On alloys and other crystals with few anions or none in our tests, it missed measured formation enthalpies by 0.05 eV per atom and volumes by 1.5% on average. Its competing phases and elements may have used any of our builds. Put on one zero, their energies agreed within 0.13 meV per atom in nine of ten, but about one magnetic run in fifty ended in another state."}, "notes": ["A learned potential took the relaxation's first steps, and DFT finished it. No distortion of lower symmetry was looked for, except any that an order of spins or orbitals brings, so the crystal may be unstable against one.", "The values with spin–orbit coupling rest on a further run, with no atom moved. All the others leave it out.", "The hull is built from a list of measured and predicted phases of these elements, in the same method. Most of those were relaxed by a learned potential and then loosely by DFT, which in a few left the potential's cell as it was.", "In our tests the cohesive energies of 22 transition metals missed by 0.4 eV per atom on average, and a compound carries its elements' errors in proportion.", "The states at the Fermi level are averaged over about 0.1 eV.", "A label such as Ca1 counts that element's sites, in the structure's order.", "The formation energy is relative to fcc Ca, fcc Ir and tetragonal In.", "Our list of phases has no other structure of this formula, so none was compared."], "values": {"formation_energy_eV_per_atom": -0.355, "energy_above_hull_meV_per_atom": 41, "cohesive_energy_eV_per_atom": 2.95, "band_gap_eV": 0.0, "states_at_fermi_level_per_eV_per_atom": 0.86, "unenhanced_sommerfeld_coefficient_mJ_per_K2_per_mol_of_atoms": 2.02, "density_g_per_cm3": 3.61, "volume_Å3_per_atom": 31.08, "magnetic_order": "none", "formation_energy_with_spin_orbit_eV_per_atom": -0.352, "band_gap_with_spin_orbit_eV": 0.0, "states_at_fermi_level_with_spin_orbit_per_eV_per_atom": 0.8, "dimensions_of_bonding": 3, "is_polar": false, "nearest_neighbours_Å": {"Ca–Ir": 2.89, "Ca–In": 3.23}, "neighbours": {"Ca1": "1 Ir at 2.89 Å, 7 Ca at 3.46 to 3.79 Å and 2 In at 3.46 Å", "Ca2": "1 Ir at 2.89 Å, 3 In (1 at 3.37 and 2 at 3.39 Å) and 6 Ca at 3.53 to 3.65 Å", "Ca3": "4 In (1 at 3.23, 2 at 3.42 and 1 at 4.06 Å) and 10 Ca at 3.57 to 4.06 Å", "Ca4": "2 Ir at 3.17 Å, 1 In at 3.24 Å and 8 Ca (5 at 3.27 to 3.53 and 3 at 4.04 to 4.07 Å)", "Ir": "8 Ca (4 at 2.89 and 4 at 3.17 Å) [distorted cube]", "In": "11 Ca (9 at 3.23 to 3.46 and 2 at 4.06 to 4.18 Å)"}, "lowest_mixture_of_other_formulas": [{"formula": "Ca8In3", "space_group": "P-1", "share_of_atoms": 0.6, "formation_energy_eV_per_atom": -0.423, "structure_is_from": "the Materials Project"}, {"formula": "Ca3Ir", "space_group": "Pnma", "share_of_atoms": 0.291, "formation_energy_eV_per_atom": -0.327, "structure_is_from": "Alexandria"}, {"formula": "Ca4IrIn", "space_group": "P-1", "share_of_atoms": 0.109, "formation_energy_eV_per_atom": -0.435, "structure_is_by_analogy": true}], "energy_above_that_mixture_meV_per_atom": 41}, "structure": {"cell": {"a": 18.532, "b": 5.435, "c": 7.21, "beta": 109.68}, "sites": [["Ca", "4i", 0.0946, 0, 0.4101], ["Ca", "4i", 0.1475, 0, 0.9459], ["Ca", "4i", 0.2922, 0, 0.7155], ["Ca", "4i", 0.4804, 0, 0.2046], ["Ir", "2a", 0, 0, 0], ["In", "4i", 0.3215, 0, 0.2991]], "relaxed_in": "r²SCAN", "before_relaxation": {"source": "a calculated one from the Alexandria database", "space_group": "C2/m", "cell": {"a": 18.622, "b": 5.469, "c": 7.186, "beta": 109.43}, "sites": [["Ca", "4i", 0.0943, 0, 0.4119], ["Ca", "4i", 0.1469, 0, 0.9467], ["Ca", "4i", 0.2929, 0, 0.7161], ["Ca", "4i", 0.4806, 0, 0.2059], ["Ir", "2a", 0, 0, 0], ["In", "4i", 0.3203, 0, 0.2945]]}}, "notes_on_the_results": {"notes": ["The relaxation ended with a net 0.18 μB in its cell of 11 atoms, which counts as only a trace, so the final run had no spin."]}, "run_times": {"relaxation_and_ground_state": ["The learned potential PET-MAD, first guess at the structure, which DFT may not use (11 atoms): 14 s on 4 vCPUs (AMD EPYC).", "r²SCAN single point, 2 runs (11 atoms): 18 s (120 k-points, light settings) and 39 s (36 k-points, spin-polarised) on 4 vCPUs (AMD EPYC).", "r²SCAN single point, 2 runs (11 atoms): 13 s (315 k-points) and 13 s (120 k-points, spin-polarised, light settings) on 16 vCPUs (AMD EPYC).", "r²SCAN relaxation, 2 runs (11 atoms, 135 k-points, spin-polarised, 5 steps): 37 to 42 s each on 16 vCPUs (AMD EPYC).", "r²SCAN single point with band energies (11 atoms, 144 k-points, bands at 204 k-points): 23 s on 16 vCPUs (AMD EPYC).", "r²SCAN single point with density of states (11 atoms, 72 k-points, 576-point k-mesh for the density of states): 12 s on 16 vCPUs (AMD EPYC).", "r²SCAN+SOC single point with density of states (11 atoms, 72 k-points, 576-point k-mesh for the density of states): 52 s on 16 vCPUs (AMD EPYC).", "Together these used 56 vCPU-minutes."]}}